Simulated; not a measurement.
{"formula": "La3PdGe3", "space_group": "Imm2", "property": "electric field gradients and quadrupole couplings", "method": {"name": "r²SCAN", "program": "our DFT code", "known_error": "In our tests on 74 crystals, none a known magnet or with a U, 83 quadrupole couplings lay typically 10% from the measured ones, but small ones can be far off, and in four salts with nearly degenerate d orbitals Fe's Mössbauer splittings were mostly 1.6 to 3 times too large."}, "notes": ["The gradients are for atoms at rest. Vzz is the tensor's principal value of largest size. A coupling is the size of eQVzz/h, for the isotope's tabulated quadrupole moment Q (Stone, IAEA, INDC(NDS)-0833, 2021). A site's number counts its element's sites in the structure's order.", "The gradient at Pd is what is left of large parts that cancel. In our repeats of gradients over 0.3 × 10²¹ V/m² that passed our other checks, our DFT code's and VASP's sizes differed by over a quarter at 3 of 36 sites of Pd and 12 of 55 of Pt.", "The gradients are those of the magnetic state, whose order, uneven filling of the orbitals or slight distortion can give a site a gradient or an asymmetry that the structure's symmetry forbids. Where it makes a site's atoms differ, the largest is given. An NQR line leaves out the hyperfine field of that order, which would split it."], "caution": "Some of these results are doubtful; see the notes after them.", "structure": {"cell": {"a": 4.277, "b": 4.396, "c": 19.028}, "sites": [["La", "2a", 0, 0, 0], ["La", "2a", 0, 0, 0.3666], ["La", "2b", 0, 0.5, 0.6815], ["Pd", "2b", 0, 0.5, 0.1165], ["Ge", "2a", 0, 0, 0.5412], ["Ge", "2a", 0, 0, 0.8268], ["Ge", "2b", 0, 0.5, 0.2446]], "relaxed_in": "r²SCAN", "starting_structure": "a calculated one from the Alexandria database"}, "values": {"sites": {"La1": {"Vzz_1e21_V_per_m2": 10.9, "asymmetry": 0.02, "Vzz_axis": "along c (towards a neighbouring Ge)", "isotope": "139La", "quadrupole_coupling_size_MHz": 54.3, "highest_NQR_line_MHz": 11.6}, "La2": {"Vzz_1e21_V_per_m2": -1.33, "asymmetry": 0.53, "Vzz_axis": "along c (towards a neighbouring Ge)", "isotope": "139La", "quadrupole_coupling_size_MHz": 6.62, "highest_NQR_line_MHz": 1.38}, "La3": {"Vzz_1e21_V_per_m2": -4.24, "asymmetry": 0.8, "Vzz_axis": "along b", "isotope": "139La", "quadrupole_coupling_size_MHz": 21.1, "highest_NQR_line_MHz": 4.22}, "Pd": {"Vzz_1e21_V_per_m2": 18.9, "asymmetry": 0.14, "isotope": "105Pd", "quadrupole_coupling_size_MHz": 301, "highest_NQR_line_MHz": 90.0}, "Ge1": {"Vzz_1e21_V_per_m2": -3.19, "asymmetry": 0.14, "isotope": "73Ge", "quadrupole_coupling_size_MHz": 15.1, "highest_NQR_line_MHz": 2.51}, "Ge2": {"Vzz_1e21_V_per_m2": -9.82, "asymmetry": 0.61, "isotope": "73Ge", "quadrupole_coupling_size_MHz": 46.5, "highest_NQR_line_MHz": 7.52}, "Ge3": {"Vzz_1e21_V_per_m2": 11.6, "asymmetry": 0.71, "isotope": "73Ge", "quadrupole_coupling_size_MHz": 54.8, "highest_NQR_line_MHz": 8.76}}}, "ground_state": {"method": "r²SCAN", "program": "our DFT code", "energy_above_hull_meV_per_atom": 42, "magnetic_order": "antiferromagnetic"}, "notes_on_the_results": {"notes": ["At Pd, Ge1, Ge2 and Ge3, a coarser mesh of k-points may change the gradient by up to a quarter, or by 0.04 × 10²¹ V/m² where it is small.", "The remaining notes are on the crystal's structure and ground state.", "Each spin is spread over several atoms or lies between them. The spin density's absolute value adds up to 0.91 μB per formula unit, and the moments within atomic spheres, without their signs, to 0.29. The state that counts as parallel spins has a net moment of 0.78 μB per formula unit. DFT often gives a metal weak moments that the real one lacks, so this one's may not be real."]}, "run_times": {"this_property": ["Our DFT code, r²SCAN single point with electric field gradients (14 atoms, 576 k-points, spin-polarised): 3.2 min on 16 vCPUs (Intel Xeon).", "Our DFT code, r²SCAN single point with electric field gradients (14 atoms, 252 k-points, spin-polarised): 11 min on 4 vCPUs (Intel Xeon).", "Together these used 95 vCPU-minutes."]}}